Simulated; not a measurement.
{"formula": "Fe2NiPd", "space_group": "I4/mmm", "property": "Bader charges", "method": {"name": "r²SCAN, with Bader's analysis of the density", "program": "our DFT code", "known_error": "In our tests on over 100 crystals, our DFT code's and VASP's mean charges of an element differed by 0.01 e in the median, and by about 0.3 e at most, in perchlorates, where our DFT code's match a calculation with all the electrons."}, "notes": ["A Bader charge is not an oxidation state: in a salt it's usually smaller, and in an alloy it also counts how the atoms share the space.", "Our own script averages the atoms' charges, and gives any maximum of the density on a bond between two like atoms of a non-metal or metalloid to those atoms.", "Electrons between the atoms, as in an electride, count as an atom's unless the density has a maximum there.", "The remaining notes are on the crystal's structure and ground state.", "r²SCAN puts the magnetic metals Cr, Fe and Co too low in energy beside many of their compounds, so one that has been made can seem unstable, most of all where that element is among its competing phases.", "r²SCAN can give a metal moments that are too large, or that the real one lacks, and can choose the wrong order."], "structure": {"cell": {"a": 3.671, "c": 7.4}, "sites": [["Fe", "4d", 0, 0.5, 0.25], ["Ni", "2a", 0, 0, 0], ["Pd", "2b", 0, 0, 0.5]], "relaxed_in": "r²SCAN", "starting_structure": "a calculated one from the Alexandria database"}, "values": {"mean_charges_e": {"Fe": 0.44, "Ni": -0.16, "Pd": -0.73}, "mean_basin_volumes_Å3": {"Fe": 11.0, "Ni": 11.9, "Pd": 16.0}}, "ground_state": {"method": "r²SCAN", "program": "our DFT code", "energy_above_hull_meV_per_atom": 30, "magnetic_order": "ferromagnetic"}, "run_times": {"this_property": ["Our DFT code, r²SCAN single point with Bader charges (4 atoms, 4,500 k-points, spin-polarised): 98 s on 4 vCPUs (Intel Xeon)."]}}